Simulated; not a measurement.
{"formula": "Y8NiSe3S4", "space_group": "R-3m", "property": "band gap", "method": {"name": "HSE06, without phonons or spin–orbit coupling", "program": "dft", "known_error": "In our tests HSE06 closed several narrow gaps, of up to 0.3 eV, and an optical one of 0.75 eV. A zero can also be false where the real crystal has a lower symmetry."}, "notes": ["The calculation keeps the crystal's symmetry, so it could miss a gap that needs orbitals or charges to order, or atoms to pair."], "values": {"band_gap_eV": 0.0}, "structure": {"cell": {"a": 8.005, "c": 19.473}, "sites": [["Y", "6c", 0, 0, 0.2442], ["Y", "18h", 0.1562, 0.8438, 0.0823], ["Ni", "3a", 0, 0, 0], ["Se", "9e", 0.5, 0, 0], ["S", "3b", 0, 0, 0.5], ["S", "9d", 0.5, 0, 0.5]], "relaxed_in": "r²SCAN", "starting_structure": "a calculated one from the Alexandria database"}, "ground_state": {"method": "r²SCAN", "program": "dft", "energy_above_hull_meV_per_atom": 23, "band_gap_eV": 0.0, "magnetic_order": "none"}, "run_times": {"this_property": ["HSE06 single point with band energies (16 atoms, 50 k-points, bands at 8 k-points): 57 s on 16 vCPUs (AMD EPYC).", "HSE06 single point (16 atoms, 50 k-points): 29 s on 16 vCPUs (AMD EPYC).", "Together these used 23 vCPU-minutes."]}}